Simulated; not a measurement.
{"formula": "Ba6Ni2In", "space_group": "Immm", "property": "a calculation that gave no result", "of": {"calculation": "the spins' linear response", "settings": {"transition": "Curie", "functional": "r2SCAN"}}, "method": {"name": "the spins' linear response, for the crystal as relaxed in r²SCAN", "program": "dft"}, "caution": "The crystal's structure or ground state is in some doubt; see the notes after the results.", "structure": {"cell": {"a": 10.801, "b": 11.585, "c": 11.697}, "sites": [["Ba", "8l", 0, 0.2958, 0.2161], ["Ba", "8m", 0.1953, 0, 0.1739], ["Ba", "8n", 0.3018, 0.3234, 0], ["Ni", "4g", 0, 0.0985, 0], ["Ni", "4i", 0, 0, 0.4019], ["In", "2b", 0, 0.5, 0.5], ["In", "2d", 0.5, 0, 0.5]], "relaxed_in": "r²SCAN", "starting_structure": "a calculated one from the Alexandria database"}, "ground_state": {"method": "r²SCAN", "program": "dft", "energy_above_hull_meV_per_atom": 84, "magnetic_order": "ferromagnetic"}, "notes_on_the_results": {"notes": ["The calculation in r²SCAN gave no ordering temperature. In this calculation the order doesn't hold, since some of its spins turn over or die, so there are no values.", "The remaining notes are on the crystal's structure and ground state.", "DFT often gives a metal weak moments that the real one lacks, so this one's may not be real."]}, "run_times": {"this_calculation": ["r²SCAN single point (18 atoms, 3×3×3 k-mesh, spin-polarised, light settings): 99 s on 4 vCPUs (Intel Xeon)."]}}